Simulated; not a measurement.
{"material": "amorphous W₃₀Ni₂₅P₂₅Ta₂₀", "nominal_atomic_percent": {"Ni": 25.0, "P": 25.0, "Ta": 20.0, "W": 30.0}, "how_its_cells_were_made": "The learned potential PET-MAD-S 1.6 cooled 6 melts of about 99 atoms (starting temperature 2600 to 2900 K) at 29 to 32 K/ps, with its pressure corrected to DFT's, to 45% of their starting temperature, and then to 300 K in a few ps. VASP, in r²SCAN at one k-point, without spin, then relaxed each glass's atoms and volume at 0 K. So fast a quench leaves more disorder than a real glass has, and the composition may really crystallise or unmix.", "cells": 6, "density": {"method": "The volume that VASP's r²SCAN gave after the learned potential's quench.", "known_error": "Against 31 measured amorphous metals it was 3% high on average, and its root-mean-square error in a change was 9%.", "g_per_cm3": 13.3}, "resistivity": {"method": "Calculated by the Kubo–Greenwood formula, in r²SCAN without spin, by our plane-wave PAW DFT code, at 500 eV on a shifted 3×3×3 mesh. The formula's delta function is broadened to a half-width of 0.1 eV at 1/e of its height. The cells' conductivities are averaged over the axes and then over the cells. The structure is VASP's relaxed one, with no thermal motion, so the temperature enters only by the Fermi function. Spin–orbit coupling, localisation beyond the cell, and a real sample's impurities, voids and surfaces are left out.", "known_error": "It narrowly missed our bar on 93 measured amorphous metals with under 40% of Mn, Fe and Co. It was about 10% low on average, and the root-mean-square error of the logarithm was 26% (32% among films), against 53% for one constant. By a split made afterwards, the 71 that are based on transition metals give 21% against 28%, with 83% of clearly different pairs in the right order, where our bar is 85%. All ten that measure over 300 µΩ cm came out at 0.4 to 0.7 of that. Only one of the 93 held nitrogen, and none was a boride or phosphide of an early transition metal.", "numerical_tests": "In tests on other cells, a 4×4×4 mesh moved seven resistivities by −2 to +7%. In PBEsol, 200 atoms moved three glasses' by about 1%, and raised a better conductor's by 19%. Our own sum on VASP's matrix elements agreed within 3% in three cells, in r²SCAN and PBEsol.", "cautions": ["Some of these results are doubtful; see the notes after them."], "at_300_k_microohm_cm": 194.0, "its_standard_error_over_the_cells": 5.0, "by_cell_microohm_cm": {"1": 210.0, "2": 185.0, "3": 186.0, "4": 188.0, "5": 192.0, "6": 207.0}, "at_other_broadenings_microohm_cm": {"0.05 eV": 201.0, "0.2 eV": 190.0, "0.4 eV": 180.0}, "notes_on_the_results": {"cautions": ["In cell 6, the program found no broadening at which the conductivity is level at 300 K.", "Among the checked alloys that were calculated at 100 to 200 µΩ cm, one constant did as well as this method (22%), so a small difference from another such alloy may not be real."]}}, "thermal_conductivity": {"method": "The electrons' part is from the same Kubo–Greenwood sums, in r²SCAN without spin, by our plane-wave PAW DFT code. The vibrations' part is by the harmonic theory of Allen and Feldman, in r²SCAN without spin, by our plane-wave PAW DFT code. That relaxed the atoms of cells 1 and 2 again, and found the force constants by perturbation theory, at 500 eV and Γ with the levels smeared by 0.2 eV. They were interpolated to 4×4×4 wavevectors, and the theory's delta function was given a standard deviation of 0.54 to 0.55 meV. The structure is frozen at every temperature. Anharmonicity and the long free paths of sound waves are left out.", "known_error": "It failed our check on 17 totals from laboratories, with a root-mean-square error of the logarithm of 44%, against 42% for a guess from one resistivity for all. Without one paper's three Fe–Sn films, whose values are indirect, those are 27 and 39%. By a split made afterwards, the seven non-magnetic ones, all bulk glasses of Zr or Pd, give 9 and 15%, but are too few to judge by. The electrons' part has the resistivity's error. In five non-magnetic glasses the vibrations' part was 0.4 to 0.8 of what the measured total leaves after the Wiedemann–Franz law. Only room temperature was compared.", "total_at_300_k_w_per_m_k": 4.2, "electrons_part_at_300_k_w_per_m_k": 3.74, "their_lorenz_number_v2_per_k2": 2.42e-08, "vibrations_part_at_300_k_w_per_m_k": 0.46, "total_by_temperature_w_per_m_k": {"100 K": 1.64, "150 K": 2.31, "200 K": 2.95, "250 K": 3.58, "300 K": 4.2, "400 K": 5.46, "500 K": 6.74, "600 K": 8.04}}, "thermopower": {"method": "The same Kubo–Greenwood sums, in r²SCAN without spin, by our plane-wave PAW DFT code.", "known_error": "It isn't converged in the mesh or the broadening, and halving or doubling that flipped its sign in about a third of 270 alloys. In three papers' nine glasses, eight of them based on Ca or Ga, its sign was right, and its root-mean-square error was 4 µV/K, against 6 for guessing zero. It didn't follow their changes with composition.", "at_300_k_microvolt_per_k": -1.3, "its_standard_error_over_the_cells": 2.0, "at_other_broadenings_microvolt_per_k": {"0.05 eV": -2.4, "0.2 eV": -0.2}}, "density_of_states": {"method": "Our sums over the same levels, in r²SCAN without spin, by our plane-wave PAW DFT code, each broadened by exp(−x²/s²) with s = 0.15 eV, and counting both spins.", "known_error": "It wasn't checked against measurements. A measured Sommerfeld coefficient is larger than the bare one, by the electrons' coupling to vibrations and spins.", "at_the_fermi_level_per_ev_and_atom": 0.54, "bare_sommerfeld_coefficient_mj_per_k2_and_mole_of_atoms": 1.3, "by_depth_below_the_fermi_level_per_ev_and_atom": {"0.5 eV": 0.69, "1 eV": 0.88, "1.5 eV": 1.1, "2 eV": 1.19, "2.5 eV": 1.27, "3 eV": 1.28, "3.5 eV": 1.08, "4 eV": 0.8, "4.5 eV": 0.59, "5 eV": 0.51, "5.5 eV": 0.54, "6 eV": 0.46, "6.5 eV": 0.4, "7 eV": 0.38, "7.5 eV": 0.36, "8 eV": 0.26}}, "thermodynamics": {"method": "Our harmonic sums over the modes of cells 1 and 2, in r²SCAN without spin, by our plane-wave PAW DFT code, at constant volume and with no part for electrons or spins.", "known_error": "They weren't checked against measurements. They leave out anharmonicity, expansion, the glass transition and the configurational entropy.", "heat_capacity_j_per_g_k": {"100 K": 0.127, "150 K": 0.162, "200 K": 0.182, "250 K": 0.194, "300 K": 0.201, "400 K": 0.208, "500 K": 0.212, "600 K": 0.214}, "vibrational_entropy_at_300_k_j_per_k_and_mole_of_atoms": 32.0, "zero_point_energy_mev_per_atom": 36.2}, "run_times": ["r²SCAN ground state and Kubo–Greenwood sums in our DFT code, 6 runs (97 to 103 atoms): 191 to 256 s each on 16 vCPUs (AMD EPYC).", "r²SCAN relaxation, perturbation theory and Allen–Feldman sums in our DFT code, 2 runs (97 to 99 atoms): 645 to 700 s each on 16 vCPUs (AMD EPYC)."]}